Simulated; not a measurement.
{"material": "amorphous SiO₂/largely crystalline HfO₂ with an oxide layer of 75% Ca and 25% Sc", "family": "dipole layers between amorphous silica and largely crystalline hafnia", "design": {"dopant": "Ca", "codopant": "Sc", "share": 25}, "added_cations_1e14_per_cm2": {"Ca": 5.44, "Sc": 1.81}, "method": "Learned potentials made this structure. NEP89 quenched the two films, and PET-MAD relaxed them, and then, with every mass set to 25 u, melted the middle of the stack at 5000 K, held it at 3200 K for 4.5 ps, cooled it to 1400 K in 9 ps and then to 100 K, and relaxed it. r²SCAN at 500 eV (PAW, Γ point, dipole correction) then relaxed it for up to 12 steps, towards 0.12 eV/Å. Atoms tagged 0 stayed where the potentials put them, and those tagged 2 moved as one body. The undoped stacks' and crystalline oxides' values were calculated beforehand in the DFT code, with the same PAW files. A threshold shift is the vacuum step of a blank, which is the same stack with a layer of HfO₂, less this stack's.", "check_against_measurements": "This method missed its check: for six elements, differences between mean shifts were 0.32 V off, where 0.25 was allowed and predicting no change gives 0.44. That supports a large change's direction, and not its size. The other quantities are unchecked. No measured shift was compared for Ca. Measured with Sc alone, in other stacks: −0.05 V for a whole film of its oxide, with fixed charge taken out (Adachi et al., ECS Transactions 11(4), 157, 2007).", "limits": "There is no silicon channel, gate metal or fixed charge, and the layer was put at the interface by hand. The potentials have no explicit long-range electrostatics. PET-MAD's energies favour large dipoles more than r²SCAN's do, so it probably exaggerates differences between layers. The slab's free faces can set its gap. The melt's height is fixed by an assumed volume for each oxide, which the added thickness mostly repeats.", "note": "This is one small glass. Its step scatters from glass to glass by 0.6 to 1.2 V, depending on the layer, so only the mean of many is a prediction. A state's shares are as the DFT code divides it among the atoms, and another division would give other shares.", "zero_of_the_shifts": "The blank only adds HfO₂ to HfO₂, which should shift nothing, yet its vacuum step lies 0.26 ± 0.05 V from that of the stack with no layer, for an unknown cause. So the zero of these shifts is unsure by about that much, and those from the blank were mostly more negative than the measured ones.", "threshold_shift_of_all_cells_V": {"mean": -0.64, "standard_error": 0.078, "cells": 128, "mean_from_the_stack_with_no_layer": -0.376}, "r2SCAN": {"vacuum_step_hafnia_less_silica_eV": -0.687, "slab_gap_eV": 4.251, "highest_filled_state_shares": {"Si": 0.0, "O": 0.93, "Hf": 0.02, "Ca": 0.04, "Sc": 0.01}, "lowest_empty_state_shares": {"Si": 0.02, "O": 0.44, "Hf": 0.51, "Ca": 0.03, "Sc": 0.0}, "threshold_shift_V": -0.709, "largest_force_left_eV_per_angstrom": 0.335, "dopants": {"Ca": {"effective_coordination_number": 4.28, "oxygen_bond_angstrom": 2.328, "share_of_its_oxygens_on_Si": 0.53, "share_of_its_oxygens_on_Hf": 0.47}, "Sc": {"effective_coordination_number": 5.18, "oxygen_bond_angstrom": 2.079, "share_of_its_oxygens_on_Si": 0.27, "share_of_its_oxygens_on_Hf": 0.64}}, "Si_O_Si_bridges": 43, "oxygens_on_one_Si": 10, "O_O_bonds": 0}, "structure_from_the_learned_potentials": {"cell_angstrom": [10.5, 10.5, 28.0], "elements": "Si O O Si O O O O O O O O O O Si O O O O Si O Si O Si O O O Si O O Si O Si Si O O O O O Si O O Si Si Si Si Si O O O O O O Si Si O O O Si Si Si Si O O O O O O Si Si O O O O Hf O O Hf Hf O O Hf O O O O O Hf Hf O O Hf Hf O O Hf O O O O O Hf O O O Hf Hf Hf O O Hf O O O Hf O O O O O O O O Hf O Hf Hf Hf Hf O O O O O O O O Hf Hf Hf Hf O O O O O O Ca Sc O Ca Ca Ca Ca O O Ca Sc O O O", "tags": "10011111001101001000000010101101100110010001010000011001001111001111100122122122222111111222112121112121222112121222112211221121211122121222111111111111111111111", "positions_angstrom": [[5.806, 5.129, 9.598], [6.033, 1.217, 6.089], [3.886, 8.082, 8.405], [2.808, 1.325, 12.419], [1.429, 0.866, 11.698], [0.246, 6.518, 11.569], [10.312, 0.455, 9.533], [6.98, 4.094, 9.388], [4.447, 2.524, 7.815], [1.002, 2.716, 5.052], [3.223, 2.871, 12.109], [7.415, 1.921, 10.637], [8.086, 0.843, 7.774], [1.599, 7.858, 9.623], [3.244, 1.565, 8.345], [6.092, 9.52, 7.621], [2.297, 4.949, 10.697], [9.304, 9.105, 7.823], [6.905, 5.936, 5.817], [1.547, 9.244, 5.656], [5.449, 5.414, 8.068], [9.769, 4.477, 8.284], [0.288, 3.91, 7.184], [2.596, 6.413, 5.779], [6.621, 0.02, 12.18], [10.462, 9.365, 5.376], [8.055, 9.931, 10.052], [6.982, 0.121, 6.791], [2.785, 1.212, 13.998], [4.618, 4.312, 10.388], [2.14, 1.703, 5.667], [0.306, 3.812, 11.876], [5.214, 9.763, 11.762], [4.805, 9.402, 8.592], [7.857, 9.764, 5.723], [9.217, 3.232, 9.198], [5.15, 8.511, 12.745], [8.753, 5.523, 7.594], [1.642, 5.239, 5.181], [3.212, 3.594, 10.664], [5.622, 3.816, 5.916], [9.032, 7.354, 5.76], [8.516, 5.862, 6.03], [7.823, 0.517, 11.249], [4.952, 2.414, 6.265], [0.1, 0.177, 11.13], [9.152, 8.893, 6.188], [4.192, 6.049, 5.759], [2.104, 0.169, 5.115], [2.278, 7.878, 5.074], [9.487, 4.816, 5.169], [2.824, 2.318, 9.714], [0.117, 9.09, 11.402], [5.515, 5.344, 6.432], [2.284, 7.912, 8.156], [5.199, 9.42, 10.17], [2.138, 6.531, 7.334], [2.01, 1.713, 7.303], [8.978, 10.376, 8.764], [1.163, 7.852, 11.218], [0.647, 5.019, 10.942], [8.041, 3.388, 10.34], [3.814, 0.082, 8.183], [1.738, 9.137, 7.259], [0.064, 5.285, 9.44], [8.205, 4.179, 11.728], [6.128, 6.374, 10.549], [2.405, 7.908, 12.2], [7.67, 0.977, 15.769], [0.465, 4.179, 5.594], [3.65, 2.209, 5.317], [8.903, 0.957, 16.849], [7.299, 10.085, 22.882], [2.051, 3.074, 22.899], [7.607, 8.342, 18.78], [2.052, 10.079, 22.887], [4.495, 6.571, 22.948], [2.357, 8.294, 18.858], [5.924, 3.074, 21.408], [9.739, 3.078, 22.945], [7.299, 3.082, 22.875], [0.679, 10.08, 21.415], [9.74, 6.581, 22.939], [1.014, 4.947, 17.323], [6.184, 10.126, 19.198], [8.998, 4.932, 17.149], [8.728, 2.965, 18.729], [4.881, 3.179, 17.369], [7.601, 4.781, 18.772], [2.051, 6.581, 22.898], [4.495, 3.069, 22.943], [0.681, 3.081, 21.424], [2.377, 4.828, 18.847], [0.932, 3.212, 19.27], [10.064, 4.829, 21.13], [4.88, 10.012, 17.419], [2.088, 8.327, 20.936], [0.936, 9.936, 19.209], [6.41, 1.213, 16.992], [3.472, 10.113, 18.963], [7.336, 8.329, 20.93], [10.179, 6.56, 17.736], [10.062, 8.33, 21.124], [0.926, 6.58, 19.34], [2.09, 4.832, 20.942], [8.594, 8.33, 22.512], [3.343, 1.322, 22.521], [7.604, 1.25, 18.798], [3.695, 8.294, 17.293], [7.337, 4.837, 20.926], [2.401, 1.365, 18.882], [4.494, 10.072, 22.946], [8.748, 10.091, 18.988], [9.74, 10.08, 22.938], [8.59, 1.329, 22.509], [7.334, 1.33, 20.924], [9.075, 8.258, 17.252], [6.202, 6.593, 19.226], [10.063, 1.332, 21.125], [4.808, 1.322, 21.124], [5.02, 6.751, 15.472], [6.285, 4.866, 17.265], [4.813, 4.826, 21.133], [3.343, 8.321, 22.521], [6.212, 3.014, 19.16], [4.911, 6.582, 17.53], [8.591, 4.829, 22.513], [10.342, 9.907, 17.44], [5.925, 10.075, 21.413], [0.958, 10.127, 15.687], [5.044, 3.213, 15.415], [3.469, 6.58, 19.105], [2.087, 1.334, 20.936], [4.811, 8.323, 21.13], [8.707, 6.551, 19.118], [7.301, 6.58, 22.892], [6.275, 8.372, 17.235], [0.682, 6.58, 21.421], [5.93, 6.576, 21.418], [3.346, 4.822, 22.526], [10.315, 3.279, 17.394], [7.692, 2.226, 14.751], [7.277, 10.11, 15.042], [3.478, 3.059, 19.013], [4.086, 0.412, 11.976], [3.749, 4.864, 17.297], [0.285, 2.804, 15.45], [6.467, 4.944, 15.013], [1.722, 1.417, 15.674], [1.089, 8.079, 17.254], [5.168, 1.269, 14.414], [9.54, 2.894, 13.439], [4.195, 6.725, 11.716], [8.055, 6.45, 11.883], [7.272, 6.803, 13.882], [3.6, 1.375, 17.061], [2.671, 8.586, 15.264], [6.202, 8.272, 14.767], [9.291, 0.747, 11.987], [4.605, 9.796, 15.412], [0.882, 1.406, 17.573]]}, "structure_after_r2SCAN": {"cell_angstrom": [10.5, 10.5, 28.0], "elements": "Si O O Si O O O O O O O O O O Si O O O O Si O Si O Si O O O Si O O Si O Si Si O O O O O Si O O Si Si Si Si Si O O O O O O Si Si O O O Si Si Si Si O O O O O O Si Si O O O O Hf O O Hf Hf O O Hf O O O O O Hf Hf O O Hf Hf O O Hf O O O O O Hf O O O Hf Hf Hf O O Hf O O O Hf O O O O O O O O Hf O Hf Hf Hf Hf O O O O O O O O Hf Hf Hf Hf O O O O O O Ca Sc O Ca Ca Ca Ca O O Ca Sc O O O", "tags": "10011111001101001000000010101101100110010001010000011001001111001111100122122122222111111222112121112121222112121222112211221121211122121222111111111111111111111", "positions_angstrom": [[5.674, 5.159, 9.648], [6.033, 1.217, 6.089], [3.886, 8.082, 8.405], [2.77, 1.23, 12.22], [1.293, 0.928, 11.658], [0.429, 6.463, 11.567], [10.294, 0.409, 9.517], [7.145, 4.515, 9.535], [4.447, 2.524, 7.815], [1.002, 2.716, 5.052], [3.267, 2.785, 12.09], [7.387, 2.047, 10.568], [8.086, 0.843, 7.774], [1.644, 7.89, 9.65], [3.244, 1.565, 8.345], [6.092, 9.52, 7.621], [2.422, 4.91, 10.619], [9.304, 9.105, 7.823], [6.905, 5.936, 5.817], [1.547, 9.244, 5.656], [5.449, 5.414, 8.068], [9.769, 4.477, 8.284], [0.288, 3.91, 7.184], [2.596, 6.413, 5.779], [6.457, 0.214, 12.068], [10.462, 9.365, 5.376], [7.998, 9.987, 10.032], [6.982, 0.121, 6.791], [2.865, 0.905, 13.774], [4.729, 3.956, 10.233], [2.14, 1.703, 5.667], [0.406, 3.722, 11.654], [5.171, 9.771, 11.611], [4.805, 9.402, 8.592], [7.857, 9.764, 5.723], [9.192, 3.253, 9.19], [5.194, 8.596, 12.659], [8.753, 5.523, 7.594], [1.642, 5.239, 5.181], [3.25, 3.513, 10.629], [5.622, 3.816, 5.916], [9.032, 7.354, 5.76], [8.516, 5.862, 6.03], [7.736, 0.619, 11.182], [4.952, 2.414, 6.265], [0.027, 0.122, 11.113], [9.152, 8.893, 6.188], [4.192, 6.049, 5.759], [2.104, 0.169, 5.115], [2.278, 7.878, 5.074], [9.487, 4.816, 5.169], [2.758, 2.246, 9.716], [0.162, 9.05, 11.433], [5.515, 5.344, 6.432], [2.284, 7.912, 8.156], [5.377, 9.359, 10.08], [2.138, 6.531, 7.334], [2.01, 1.713, 7.303], [8.958, 10.371, 8.755], [1.271, 7.843, 11.256], [0.77, 5.007, 10.847], [8.069, 3.511, 10.363], [3.814, 0.082, 8.183], [1.738, 9.137, 7.259], [0.101, 5.316, 9.392], [8.28, 4.214, 11.799], [5.725, 6.336, 10.733], [2.463, 7.946, 12.314], [7.67, 1.019, 15.363], [0.465, 4.179, 5.594], [3.65, 2.209, 5.317], [8.883, 1.191, 16.453], [7.128, 10.121, 22.373], [1.881, 3.11, 22.39], [7.458, 8.356, 18.288], [1.881, 10.114, 22.378], [4.324, 6.607, 22.439], [2.197, 8.351, 18.332], [5.753, 3.11, 20.899], [9.568, 3.114, 22.436], [7.128, 3.117, 22.366], [0.508, 10.115, 20.906], [9.57, 6.617, 22.43], [0.808, 4.958, 16.837], [6.042, 10.154, 18.693], [8.776, 4.918, 16.589], [8.569, 3.046, 18.331], [4.722, 3.288, 16.895], [7.427, 4.841, 18.289], [1.88, 6.617, 22.389], [4.324, 3.105, 22.434], [0.51, 3.116, 20.915], [2.19, 4.893, 18.334], [0.767, 3.253, 18.779], [9.893, 4.865, 20.621], [4.764, 10.074, 16.974], [1.917, 8.362, 20.427], [0.773, 9.958, 18.71], [6.373, 1.206, 16.497], [3.326, 10.153, 18.509], [7.165, 8.364, 20.422], [10.02, 6.58, 17.21], [9.891, 8.366, 20.615], [0.76, 6.606, 18.826], [1.92, 4.867, 20.434], [8.423, 8.365, 22.004], [3.172, 1.357, 22.012], [7.482, 1.31, 18.332], [3.532, 8.414, 16.742], [7.166, 4.872, 20.418], [2.308, 1.41, 18.423], [4.324, 10.107, 22.437], [8.589, 10.13, 18.452], [9.57, 10.115, 22.43], [8.42, 1.365, 22.001], [7.164, 1.366, 20.415], [8.897, 8.28, 16.754], [6.031, 6.651, 18.714], [9.892, 1.368, 20.617], [4.637, 1.358, 20.615], [4.787, 6.824, 14.881], [6.095, 4.959, 16.799], [4.642, 4.861, 20.624], [3.172, 8.357, 22.012], [6.037, 3.05, 18.633], [4.708, 6.64, 16.947], [8.42, 4.865, 22.004], [10.204, 9.916, 16.943], [5.754, 10.111, 20.904], [0.808, 10.203, 15.22], [5.031, 3.34, 14.956], [3.304, 6.64, 18.536], [1.916, 1.37, 20.427], [4.64, 8.359, 20.621], [8.563, 6.564, 18.606], [7.13, 6.616, 22.383], [6.137, 8.356, 16.724], [0.511, 6.616, 20.912], [5.759, 6.611, 20.909], [3.176, 4.858, 22.017], [10.147, 3.251, 16.97], [7.616, 2.255, 14.325], [7.532, 10.081, 14.706], [3.319, 3.142, 18.525], [3.898, 0.278, 11.545], [3.542, 4.91, 16.75], [0.268, 2.852, 15.041], [6.811, 4.777, 14.698], [1.645, 1.458, 15.284], [0.891, 8.114, 16.778], [5.212, 1.424, 14.013], [9.592, 2.843, 13.158], [4.33, 6.575, 12.584], [7.907, 6.487, 11.643], [7.236, 6.782, 13.64], [3.535, 1.421, 16.601], [2.724, 8.904, 14.53], [6.281, 8.364, 14.537], [9.207, 0.723, 11.931], [4.766, 9.904, 14.98], [0.806, 1.432, 17.131]]}, "run_times": ["melt and quench of 2 cells with the learned potential PET-MAD, 64 runs (161 atoms): 2,062 to 7,058 s each on 4 vCPUs (AMD EPYC, Intel Xeon).", "r²SCAN relaxation, 128 runs (161 atoms): 92 to 856 s each on 16 vCPUs (AMD EPYC, Intel Xeon).", "HSE06 single point, 4 runs (161 atoms): 427 to 442 s each on 16 vCPUs (AMD EPYC)."]}